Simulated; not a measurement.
{"formula": "CaF2", "space_group": "P6_3/mmc", "property": "Seebeck coefficient against doping and temperature", "of": {"carriers": "holes"}, "method": {"name": "Boltzmann equation at a constant relaxation time, on HSE06's bands with spin–orbit coupling, as our own script fitted them to its levels and r²SCAN's", "program": "The DFT code and BoltzTraP2 26.3.1"}, "notes": ["BoltzTraP2 interpolated the bands from 89 k-points that symmetry leaves distinct, and misses further points near the edges by about 1 meV.", "Each mass is that of one parabolic band with as many holes and the same conductivity or Seebeck coefficient.", "The values without an axis are for grains of all orientations side by side.", "While one sign of carrier conducts, the coefficient depends on how the relaxation time changes with energy, and not on its length. The second set of values has scattering in proportion to the density of states, which in doped crystals missed measurements by more, nearly always falling short, and sometimes had the wrong sign.", "Doping only moves the Fermi level in the static crystal's bands, which is crude at 10²¹ per cm³. Phonon drag and polarons are left out, and whether the crystal can be so doped or so heated isn't calculated.", "The remaining notes are on the crystal's structure and ground state.", "The gap of a halide in r²SCAN is typically 25 to 35% too narrow, by our tests."], "caution": "Some of these results are doubtful; see the notes after them.", "values": {"net_doping_per_cm3": [1e+18, 1e+19, 1e+20, 1e+21], "seebeck_coefficient_microvolt_per_K": {"300 K": [662, 465, 272, 116], "600 K": [775, 577, 381, 199], "900 K": [834, 636, 439, 247]}, "seebeck_coefficient_with_scattering_by_density_of_states_microvolt_per_K": {"300 K": [594, 396, 206, 54], "600 K": [696, 497, 301, 124], "900 K": [760, 562, 364, 177]}, "seebeck_coefficient_by_axis_microvolt_per_K": {"a": {"300 K": [659, 461, 267, 104], "600 K": [754, 556, 359, 174], "900 K": [828, 630, 433, 246]}, "c": {"300 K": [663, 466, 273, 118], "600 K": [780, 582, 385, 204], "900 K": [836, 637, 440, 247]}}, "conductivity_over_relaxation_time_1e18_per_ohm_m_s": {"300 K": [0.011, 0.11, 1.1, 9.6], "600 K": [0.0091, 0.09, 0.9, 8.3], "900 K": [0.0074, 0.074, 0.74, 7.0]}, "conductivity_over_relaxation_time_by_axis_1e18_per_ohm_m_s": {"a": {"300 K": [0.0033, 0.033, 0.33, 2.7], "600 K": [0.0024, 0.024, 0.24, 2.1], "900 K": [0.0018, 0.018, 0.18, 1.7]}, "c": {"300 K": [0.027, 0.27, 2.7, 23], "600 K": [0.022, 0.22, 2.2, 21], "900 K": [0.019, 0.19, 1.9, 18]}}, "fermi_level_below_the_valence_band_top_eV": {"300 K": [-0.13, -0.07, -0.01, 0.08], "600 K": [-0.33, -0.22, -0.09, 0.04], "900 K": [-0.56, -0.39, -0.21, -0.01]}, "conductivity_mass_in_electron_masses": {"300 K": [2.5, 2.5, 2.5, 2.9], "600 K": [3.1, 3.1, 3.1, 3.4], "900 K": [3.8, 3.8, 3.8, 4.0]}, "seebeck_mass_in_electron_masses": {"300 K": [3.7, 3.7, 3.8, 4.3], "600 K": [4.4, 4.4, 4.5, 4.8], "900 K": [4.7, 4.7, 4.7, 4.8]}, "highest_power_factor_over_relaxation_time_1e10_W_per_m_K2_s": {"300 K": 13, "600 K": 33, "900 K": 43}, "doping_at_that_power_factor_per_cm3": {"300 K": 1e+21, "600 K": 1e+21, "900 K": 1e+21}, "seebeck_coefficient_at_that_power_factor_microvolt_per_K": {"300 K": 116, "600 K": 199, "900 K": 247}, "gap_of_these_bands_eV": 8.32}, "structure": {"cell": {"a": 3.861, "c": 5.579}, "sites": [["Ca", "2c", "1/3", "2/3", 0.25], ["F", "2a", 0, 0, 0], ["F", "2d", "1/3", "2/3", 0.75]], "relaxed_in": "r²SCAN", "starting_structure": "a calculated one from the Materials Cloud three-dimensional crystals database, as copied in the data set Massive Atomic Diversity"}, "ground_state": {"method": "r²SCAN", "program": "dft", "energy_above_hull_meV_per_atom": 191, "magnetic_order": "none"}, "notes_on_the_results": {"notes": ["The bands are r²SCAN's, corrected by a fit to HSE06's own levels at 63 k-points. Near the edges the fit misses a point that is left out of it by about 2 meV, on average.", "The bands have a gap of 8.32 eV, against a gap of 6.94 eV in r²SCAN with spin–orbit coupling.", "Within 0.3 eV of their top, the valence bands have maxima at Γ (one valley).", "The highest power factor is sought among the dopings of 10¹⁷ to 10²¹ per cm³ that give the coefficient the carriers' own sign, and leave the Fermi level within 0.5 eV of the gap. At 300, 600 and 900 K it is still rising at one of those limits.", "The remaining notes are on the crystal's structure and ground state.", "The crystal lies 191 meV per atom above another structure of this formula, a measured one (COD 2300449) in space group Fm-3m."], "on_the_method": {"known_error": "In our only tests with gaps over 1 eV in r²SCAN, on three oxides and TiCoSb, whose gaps reach 2.2 eV, it fell short of all 14 measured coefficients, typically by a third."}}, "run_times": {"this_property": ["r²SCAN+SOC single point with band energies, 4 runs (6 atoms, 144 k-points): from 10 s (bands at 10 k-points) to 19 s (bands at 56 k-points) on 4 vCPUs (AMD EPYC), summing to 56 s.", "Gaussian-process model of a hybrid's correction to the bands, 3 runs: 1 s each on 4 vCPUs (AMD EPYC), summing to 3 s.", "HSE06+SOC single point with band energies, 2 runs (6 atoms, 100 k-points, light settings): 30 s (bands at 20 k-points) and 38 s (bands at 28 k-points) on 16 vCPUs (AMD EPYC).", "BoltzTraP2, band interpolation and Boltzmann transport (6 atoms, 7 bands, 89 irreducible k-points): 8 s on 4 vCPUs (AMD EPYC).", "BoltzTraP2, band interpolation and search for valleys (6 atoms, 7 bands, 89 irreducible k-points): 3 s on 4 vCPUs (AMD EPYC).", "Together these used 23 vCPU-minutes."]}}